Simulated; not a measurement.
{"reaction": "Ti(C5Me5)(OMe)3 + H2 → TiH(OMe)3 + C5Me5H", "what": "Exchange of C5Me5 in trimethoxo(pentamethylcyclopentadienyl)titanium with H2, in the gas", "ligands": {"C5Me5": "pentamethylcyclopentadienyl", "OMe": "methoxo"}, "about": "Each species is calculated as one uncharged molecule in vacuum, in its lowest form found, whatever its form in a real solid, liquid or vapour. Molecules are chosen to fill series, and some have never been made.", "series": ["Exchange of X in Ti(OMe)3X with H2, in the gas", "Exchange of C5Me5 in Ti(C5Me5)(OMe)3 with a co-reactant, in the gas"], "method": {"program": "The DFT code, in Gaussian basis sets, with all electrons and scalar relativity (X2C).", "structures": "Shapes, conformers and spins were searched with the learned potential OrbMol-v2. The lowest few of each spin were then relaxed in PBE0-D3(BJ), which also gave the harmonic vibrations. That used x2c-TZVPPall on C and H, and the energies' basis on other atoms.", "energies": "Single points on those structures, each with a search for lower electronic states, in x2c-TZVPPall (quadruple zeta from K on) with added diffuse functions, and with no counterpoise correction. Open shells are unrestricted, and so is a singlet where that lowers it. Each species has the spin that is lowest in ωB97M-V, which is the main method. ωB97M(2) is a double hybrid.", "CCSD(T)": "On restricted Hartree–Fock orbitals, in x2c-TZVPPall, plus MP2's change on going to x2c-QZVPPall with added diffuse functions. Hf to Hg instead have cc-pwCVTZ-PP and cc-pwCVQZ-PP, with core potentials. The valence is correlated, with any shells just under it, and the rest is frozen. It isn't extrapolated to a complete basis.", "thermal_terms": "An ideal gas at 1 bar, of rigid rotors with PBE0-D3(BJ)'s unscaled harmonic vibrations. The entropy of modes under about 100 cm⁻¹ is damped by Grimme's formula. Only one conformer counts, so entropies and free energies of floppy molecules are rough. All the methods share these terms, and the spin–orbit shift.", "charges_and_bond_orders": "Intrinsic charges and spin populations come from the DFT code's own form of intrinsic atomic orbitals, and bond orders are Wiberg–Mayer indices in similar orbitals.", "spin_orbit_coupling": "Only degenerate radicals' first-order lowering is counted, from their PBE0 orbitals, or for a free atom from the DFT code's built-in PBE atom."}, "check_against_measurements": "This reaction counts as unchecked, as the check had too few cases like it. On 30 measured exchange enthalpies (nearly all the mean, per ligand, of replacing all of a centre's halides, methyls or hydrides with HF or water), ωB97M-V is off by a mean of 5 kJ/mol (11%), and passes the marks that were set beforehand.", "check_of_the_search": "Of 139 random reactions that were searched again, with 2.5 times the effort and other random starts, 0 of 263 species and 2 of 32 saddles came out over 4 kJ/mol lower. The largest fall in a barrier was 41 kJ/mol (13%). The reaction enthalpies moved by a mean of 0.1 kJ/mol (0.04%). That leaves out 1 whose repeat hadn't ended.", "products_less_reactants": {"enthalpy_at_298_K_kJ_per_mol": {"ωB97M-V": 139.6, "PBE0-D3(BJ)": 141.3, "r²SCAN-D4": 152.4, "ωB97M(2)": 157.7, "CCSD(T)": 157.6}, "agreement": "The 5 values agree on its sign. They span 18 kJ/mol, or 13% of ωB97M-V's.", "its_parts_kJ_per_mol": {"ωB97M-V electronic energy": 130.7, "spin–orbit shift": 0.0, "PBE0-D3(BJ) zero-point energy": 15.0, "heating to 298 K": -6.0}, "PBE0-D3(BJ)_entropy_at_298_K_J_per_mol_K": 84, "ωB97M-V_Gibbs_energy_at_1_bar_kJ_per_mol": {"298 K": 115, "500 K": 99, "700 K": 84}, "D3(BJ)_dispersion's_part_of_PBE0's_value_kJ_per_mol": 37.1}, "barrier": {"path": "One step, in the reactant's spin, in which one molecule of the co-reactant binds to the centre, and passes a hydrogen to the leaving ligand's donor atom. No other mechanism was searched, and one may be faster.", "search": "It's the lowest found in 40 tries with the learned potential OrbMol-v2, refined in PBE0-D3(BJ). It was followed downhill to both sides in PBE0-D3(BJ) too. ", "check_against_measurements": "This kind of step is unchecked, as the check had no such case. A check on 9 measured activation energies (of β-hydride elimination from alkyls of B, Al and Ga, and of the decay of SiH4, Si2H6 and GeH4) missed its marks, as only 5 gave a saddle in PBE0. With ωB97M-V added for such saddles, 9 of the same cases give one, and ωB97M-V is off by a mean of 10 kJ/mol (6.3%), and most on Si2H6, whose saddle lies under its products. Its changes between like molecules are 83% off, and too few are clear for a verdict.", "from_the_separate_reactants_to_the_saddle_without_tunnelling": {"enthalpy_at_298_K_kJ_per_mol": {"ωB97M-V": 218.2, "PBE0-D3(BJ)": 211.0, "r²SCAN-D4": 206.3, "ωB97M(2)": 223.0, "CCSD(T)": 222.6}, "agreement": "The 5 values agree on its sign. They span 17 kJ/mol, or 8% of ωB97M-V's.", "its_parts_kJ_per_mol": {"ωB97M-V electronic energy": 211.6, "spin–orbit shift": 0.0, "PBE0-D3(BJ) zero-point energy": 15.9, "heating to 298 K": -9.3}, "PBE0-D3(BJ)_entropy_at_298_K_J_per_mol_K": -134, "ωB97M-V_Gibbs_energy_at_1_bar_kJ_per_mol": {"298 K": 258, "500 K": 286, "700 K": 314}, "D3(BJ)_dispersion's_part_of_PBE0's_value_kJ_per_mol": -4.8}, "saddle_in_PBE0-D3(BJ)": {"imaginary_wavenumber_cm⁻¹": 131, "breaking": [{"bond": "H–H", "length_Å": 1.597, "order": 0.11}, {"bond": "Ti–C", "length_Å": 2.549, "order": 0.11}], "forming": [{"bond": "C–H", "length_Å": 1.178, "order": 0.71}, {"bond": "Ti–H", "length_Å": 1.755, "order": 0.67}], "moving_hydrogen's_intrinsic_charge_e": 0.17, "centre's_intrinsic_charge_e": 1.3, "atoms_Å": "Ti 0.000 0.000 0.000; C 2.908 2.464 1.147; C 1.949 1.607 0.340; C 0.971 2.294 -0.546; C 0.243 3.519 -0.145; C 0.871 1.590 -1.712; C -0.014 1.875 -2.873; C 1.836 0.478 -1.683; C 1.975 -0.499 -2.795; C 2.514 0.514 -0.501; C 3.578 -0.392 -0.015; H 3.573 3.016 0.481; H 3.516 1.845 1.807; H 2.364 3.179 1.763; H -0.039 3.477 0.907; H -0.667 3.651 -0.727; H 0.873 4.403 -0.287; H -0.472 0.958 -3.246; H 0.560 2.316 -3.693; H -0.810 2.567 -2.606; H 1.026 -1.008 -2.974; H 2.265 0.005 -3.721; H 2.722 -1.257 -2.568; H 4.529 0.142 0.072; H 3.720 -1.239 -0.683; H 3.319 -0.789 0.967; C -2.450 -0.688 -1.543; O -1.123 -0.872 -1.176; H -2.552 -0.763 -2.633; H -2.825 0.292 -1.222; H -3.089 -1.461 -1.100; C 0.537 -2.657 1.135; O 0.907 -1.572 0.357; H -0.359 -3.149 0.732; H 0.323 -2.358 2.170; H 1.345 -3.399 1.154; C -2.190 1.420 1.547; O -1.379 1.156 0.459; H -3.146 0.885 1.471; H -2.419 2.493 1.605; H -1.711 1.120 2.488; H 0.174 0.109 1.743; H 1.314 1.073 1.176"}}, "rates": {"method": "Transition-state theory for this one path, with no tunnelling or recrossing, for a free precursor molecule in 100 Pa of the co-reactant. It's capped where the step or its reverse would outrun the collisions of hard spheres 5 Å across. It's the forward rate alone, in the high-pressure limit, so a small molecule at a reactor's pressure can be far slower, and a surface far faster. The rates aren't checked against measurements, and an error of 10 kJ/mol changes one 8-fold at 300 °C. The methods share their entropies, whose error can be tenfold too, and isn't in the spread.", "200 °C": {"log10_of_the_rate_per_s": {"ωB97M-V": -21.1, "PBE0-D3(BJ)": -20.4, "r²SCAN-D4": -19.8, "ωB97M(2)": -21.7, "CCSD(T)": -21.6}, "spread_across_methods_in_powers_of_ten": 1.8, "in_ωB97M-V": {"set_by": "the saddle", "ΔH_kJ_per_mol": 214, "log10_of_the_prefactor_of_exp(−ΔH/RT)_per_s": 2.5}}, "300 °C": {"log10_of_the_rate_per_s": {"ωB97M-V": -16.9, "PBE0-D3(BJ)": -16.3, "r²SCAN-D4": -15.8, "ωB97M(2)": -17.4, "CCSD(T)": -17.3}, "spread_across_methods_in_powers_of_ten": 1.5, "in_ωB97M-V": {"set_by": "the saddle", "ΔH_kJ_per_mol": 213, "log10_of_the_prefactor_of_exp(−ΔH/RT)_per_s": 2.5}}, "400 °C": {"log10_of_the_rate_per_s": {"ωB97M-V": -13.9, "PBE0-D3(BJ)": -13.4, "r²SCAN-D4": -13.0, "ωB97M(2)": -14.3, "CCSD(T)": -14.3}, "spread_across_methods_in_powers_of_ten": 1.3, "in_ωB97M-V": {"set_by": "the saddle", "ΔH_kJ_per_mol": 212, "log10_of_the_prefactor_of_exp(−ΔH/RT)_per_s": 2.5}}}, "species": [{"species": "Ti(C5Me5)(OMe)3", "name": "trimethoxo(pentamethylcyclopentadienyl)titanium", "formula": "C13H24O3Ti", "spin": "singlet", "starts_relaxed": {"by the learned potential": 32, "by DFT, until clearly higher": 2}, "in_PBE0-D3(BJ)": {"bonds_to_the_centre": [{"ligand": "C5Me5", "count": 1, "binds": "by 5 of its 5 possible donor atoms", "distances_Å": {"Ti–C": [2.358, 2.367, 2.377, 2.389, 2.402]}, "sum_of_those_bonds'_orders": 1.1, "ligand's_intrinsic_charge_e": -0.28}, {"ligand": "OMe", "count": 1, "distances_Å": {"Ti–O": 1.815}, "bond_order": 0.94, "relaxed_force_constant_N_per_m": 290, "ligand's_intrinsic_charge_e": -0.38}, {"ligand": "OMe", "count": 1, "distances_Å": {"Ti–O": 1.796}, "bond_order": 0.98, "relaxed_force_constant_N_per_m": 346, "ligand's_intrinsic_charge_e": -0.36}, {"ligand": "OMe", "count": 1, "distances_Å": {"Ti–O": 1.844}, "bond_order": 0.87, "relaxed_force_constant_N_per_m": 297, "ligand's_intrinsic_charge_e": -0.41}], "angles_degrees": {"C5Me5–Ti–O": [110, 118, 119], "O–Ti–O": [101, 103, 105]}, "centre's_charge_e": {"intrinsic": 1.42, "Bader": 2.17}, "dipole_moment_D": 1.41, "highest_filled_level_eV": -6.17, "orbital_gap_eV": 5.64, "zero_point_energy_kJ_per_mol": 913.7, "entropy_at_298_K_J_per_mol_K": 678, "strongest_harmonic_infrared_bands_[cm⁻¹,km/mol]": [[589, 265], [1166, 206], [1188, 282], [1223, 304], [2993, 322]], "atoms_Å": "Ti 0.000 0.000 0.000; C 2.021 2.386 1.408; C 1.768 1.617 0.161; C 0.890 2.023 -0.877; C 0.081 3.274 -0.857; C 0.945 1.048 -1.901; C 0.250 1.075 -3.219; C 1.834 0.025 -1.482; C 2.190 -1.175 -2.292; C 2.348 0.383 -0.209; C 3.350 -0.378 0.591; H 2.470 3.357 1.180; H 2.701 1.854 2.073; H 1.089 2.557 1.949; H -0.403 3.409 0.112; H -0.696 3.267 -1.620; H 0.711 4.151 -1.034; H -0.343 0.173 -3.385; H 0.977 1.146 -4.032; H -0.417 1.932 -3.302; H 1.314 -1.610 -2.777; H 2.900 -0.913 -3.083; H 2.654 -1.951 -1.684; H 4.346 0.061 0.487; H 3.416 -1.416 0.268; H 3.103 -0.379 1.654; C -2.618 0.800 -1.266; O -1.590 -0.046 -0.874; H -2.407 1.266 -2.235; H -2.780 1.600 -0.534; H -3.550 0.233 -1.364; C 0.925 -2.877 0.786; O 0.245 -1.716 0.469; H 0.214 -3.670 1.039; H 1.590 -2.729 1.644; H 1.531 -3.228 -0.058; C -1.503 0.325 2.389; O -0.498 0.841 1.563; H -2.451 0.210 1.850; H -1.668 1.004 3.231; H -1.227 -0.658 2.788"}}, {"species": "H2", "name": "hydrogen", "formula": "H2", "smiles": "[H][H]", "spin": "singlet"}, {"species": "TiH(OMe)3", "name": "hydridotrimethoxotitanium", "formula": "C3H10O3Ti", "spin": "singlet", "starts_relaxed": {"by the learned potential": 32, "by DFT, until clearly higher": 1}, "in_PBE0-D3(BJ)": {"bonds_to_the_centre": [{"ligand": "H", "count": 1, "distances_Å": {"Ti–H": 1.7}, "bond_order": 0.84, "relaxed_force_constant_N_per_m": 171, "ligand's_intrinsic_charge_e": -0.31}, {"ligand": "OMe", "count": 3, "distances_Å": {"Ti–O": 1.771}, "bond_order": 1.03, "relaxed_force_constant_N_per_m": 388, "ligand's_intrinsic_charge_e": -0.34}], "angles_degrees": {"H–Ti–O": [105], "O–Ti–O": [114]}, "centre's_charge_e": {"intrinsic": 1.35, "Bader": 2.19}, "dipole_moment_D": 2.7, "highest_filled_level_eV": -7.74, "orbital_gap_eV": 7.01, "zero_point_energy_kJ_per_mol": 345.5, "entropy_at_298_K_J_per_mol_K": 454, "strongest_harmonic_infrared_bands_[cm⁻¹,km/mol]": [[696, 357], [1208, 1349], [1744, 318], [3015, 270], [3088, 175]], "atoms_Å": "Ti 0.000 0.000 0.000; H -0.875 -1.439 -0.230; C 0.208 0.537 3.047; O -0.182 0.360 1.725; H 0.088 1.584 3.340; H 1.255 0.252 3.191; H -0.414 -0.078 3.703; C -1.522 2.304 -1.411; O -0.788 1.175 -1.065; H -0.889 3.020 -1.943; H -2.351 2.022 -2.066; H -1.933 2.793 -0.522; C 2.817 -0.372 -1.242; O 1.656 -0.406 -0.479; H 2.678 0.231 -2.144; H 3.640 0.053 -0.660; H 3.095 -1.387 -1.541"}}, {"species": "C5Me5H", "name": "pentamethylcyclopentadiene", "formula": "C10H16", "smiles": "CC1=C(C)C(C)C(C)=C1C", "spin": "singlet"}], "run_times": ["search over shapes, conformers and spins, with the learned potential OrbMol-v2, 4 runs (2 to 41 atoms): 10 to 385 s each on 4 vCPUs (AMD EPYC).", "PBE0-D3(BJ) relaxations and vibrations, in the DFT code (41 atoms): 743 s on 16 vCPUs (AMD EPYC).", "single points in four functionals, with PBE0's charges and bond orders, in the DFT code, 2 runs (41 to 43 atoms): 327 to 332 s each on 16 vCPUs (AMD EPYC).", "PBE0-D3(BJ) relaxations and vibrations, in the DFT code (2 atoms): 3 s on 4 vCPUs (AMD EPYC).", "single points in four functionals, with PBE0's charges and bond orders, in the DFT code (2 atoms): 10 s on 4 vCPUs (AMD EPYC).", "PBE0-D3(BJ) relaxations and vibrations, in the DFT code, 2 runs (17 to 26 atoms): 76 to 99 s each on 8 vCPUs (AMD EPYC).", "single points in four functionals, with PBE0's charges and bond orders, in the DFT code, 2 runs (17 to 26 atoms): 61 to 93 s each on 8 vCPUs (AMD EPYC).", "CCSD(T) in a triple-zeta basis, and MP2 in a quadruple-zeta one, in the DFT code, 2 runs (41 to 43 atoms): 223 to 266 s each on one H200.", "CCSD(T) in a triple-zeta basis, and MP2 in a quadruple-zeta one, in the DFT code (2 atoms): 3 s on 4 vCPUs (AMD EPYC).", "CCSD(T) in a triple-zeta basis, and MP2 in a quadruple-zeta one, in the DFT code (17 atoms): 211 s on 16 vCPUs (AMD EPYC).", "CCSD(T) in a triple-zeta basis, and MP2 in a quadruple-zeta one, in the DFT code (26 atoms): 394 s on 32 vCPUs (AMD EPYC).", "search for the saddle point, with the learned potential OrbMol-v2 (43 atoms): 3,023 s on 4 vCPUs (AMD EPYC).", "PBE0-D3(BJ) saddle search and vibrations, in the DFT code (43 atoms): 2,104 s on 16 vCPUs (AMD EPYC)."]}